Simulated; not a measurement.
{"series": "A film of tetragonal (P4mm) PbTiO₃ (001), 17 cation planes thick, ending in PbO, at the polar bulk's lattice, between two like electrodes, with Sr in place of all the outermost cations at the top face", "what_changes": "both electrodes", "about": "These values are gathered from the members' own records, and the series may have further members that aren't given here. A pair of members is compared in the methods that have both. The methods disagree on it if two put it in opposite orders, each by more than any stated margin, and it's otherwise too close to tell if one is within that margin. Signs are counted likewise. A percentage is null where the mean size is within the margin. Agreement between methods doesn't show that they're right.", "quantities": [{"quantity": "the electron barrier at the top electrode, with the polarisation pointing towards it, with HSE06's band edges, in eV", "methods_and_checks": ["Each is a shorted, periodic stack at 0 K, relaxed in r²SCAN+rVV10 in VASP from one domain, with interfaces that the learned potential PET-MAD proposed. The other methods are single points on that structure. The electrodes are strained onto the film, by amounts and in cells that can differ between members. An alloy is one ordered arrangement. A stack with an electrode of pure Fe, Co or Ni has collinear spin, and any other has no spin, even if it's magnetic. A barrier is the distance from the Fermi level to the film's band edge, extrapolated to its outermost cations along the straight line of the electrostatic potential at its middle's atoms, whose slope is the field. In a polar (001) fluorite that line is fitted with a tail from each face, which falls to 31% a plane, so its field is the one that the middle would have without the faces' distortions. The values with HSE06's edges are r²SCAN+rVV10's, moved by HSE06's shift of the edge in the film's bulk, so for one bulk their changes are r²SCAN+rVV10's own. These ideal interfaces miss our marks against measured ones, which are rough, oxidised and full of defects. Our 52 barriers with HSE06's edges are a mean of 0.6 eV (28%) off, counting three that we couldn't calculate as wholly wrong, and their changes between electrodes 0.47 eV (94%), with 71% of signs right. In GaN the Fermi level always came out too near the valence band, by up to 1.2 eV. In our own tests, HSE06 in the whole stack differed from its edges alone by a mean of 0.15 eV, and by up to 0.7 (25%). An electrode twice as thick moved two stacks' barriers by up to 0.07 eV (3%), and Quantum ESPRESSO matched VASP's PBEsol barriers to a mean of 0.01 eV (under 1%). Faces of nearly the same energy can have very different barriers, and the search can miss a lower one. Between HfO₂, Hf₀.₅Zr₀.₅O₂ and ZrO₂ on one electrode, beyond the usual shift between those films, 30% of the barriers differed by over 0.25 eV (14% of their mean), and the worst by 2.5 eV, which can reverse the change on switching. So such a difference may come from the face that was found, and not from the film or electrode."], "members": [{"member": "Pt(001)", "note": "Its cell has 15 Å², with an electrode strained by up to 1%. It has doubts on the k-mesh. "}, {"member": "RuO₂-ended SrRuO₃(001)", "note": "Its cell has 15 Å², with an electrode strained by up to 1%. It has doubts on the k-mesh, spin and carriers that may spill into the film in r²SCAN+rVV10. "}]}, {"quantity": "the electron barrier at the top electrode, with the polarisation pointing towards it, in eV", "methods_and_checks": ["Each is a shorted, periodic stack at 0 K, relaxed in r²SCAN+rVV10 in VASP from one domain, with interfaces that the learned potential PET-MAD proposed. The other methods are single points on that structure. The electrodes are strained onto the film, by amounts and in cells that can differ between members. An alloy is one ordered arrangement. A stack with an electrode of pure Fe, Co or Ni has collinear spin, and any other has no spin, even if it's magnetic. A barrier is the distance from the Fermi level to the film's band edge, extrapolated to its outermost cations along the straight line of the electrostatic potential at its middle's atoms, whose slope is the field. In a polar (001) fluorite that line is fitted with a tail from each face, which falls to 31% a plane, so its field is the one that the middle would have without the faces' distortions. These ideal interfaces miss our marks against measured ones, which are rough, oxidised and full of defects. Our 52 barriers with HSE06's edges are a mean of 0.6 eV (28%) off, counting three that we couldn't calculate as wholly wrong, and their changes between electrodes 0.47 eV (94%), with 71% of signs right. In GaN the Fermi level always came out too near the valence band, by up to 1.2 eV. In our own tests, HSE06 in the whole stack differed from its edges alone by a mean of 0.15 eV, and by up to 0.7 (25%). An electrode twice as thick moved two stacks' barriers by up to 0.07 eV (3%), and Quantum ESPRESSO matched VASP's PBEsol barriers to a mean of 0.01 eV (under 1%). Faces of nearly the same energy can have very different barriers, and the search can miss a lower one. Between HfO₂, Hf₀.₅Zr₀.₅O₂ and ZrO₂ on one electrode, beyond the usual shift between those films, 30% of the barriers differed by over 0.25 eV (14% of their mean), and the worst by 2.5 eV, which can reverse the change on switching. So such a difference may come from the face that was found, and not from the film or electrode."], "members": [{"member": "Pt(001)", "note": "Its cell has 15 Å², with an electrode strained by up to 1%. It has doubts on the k-mesh. ", "r²SCAN+rVV10": -0.3, "PBEsol": -0.3, "LDA": -0.32, "RPBE": -0.3, "TASK": -0.29}, {"member": "RuO₂-ended SrRuO₃(001)", "note": "Its cell has 15 Å², with an electrode strained by up to 1%. It has doubts on the k-mesh, spin and carriers that may spill into the film in r²SCAN+rVV10. ", "r²SCAN+rVV10": -0.29, "PBEsol": -0.32, "LDA": -0.32, "RPBE": -0.31, "TASK": -0.26}], "agreement": {"all methods": {"on_each_member's_sign": {"agree": 2, "disagree": 0}, "on_each_pair's_order": {"agree": 0, "disagree": 0}}, "PBEsol against r²SCAN+rVV10": {"on_each_member's_sign": {"agree": 2, "disagree": 0}, "on_each_pair's_order": {"agree": 0, "disagree": 0}, "mean_difference": -0.015, "mean_absolute_difference_as_percent_of_the_mean_size": 5.1, "mean_absolute_difference_in_changes_between_members_as_percent_of_their_mean_size": null}, "LDA against r²SCAN+rVV10": {"on_each_member's_sign": {"agree": 2, "disagree": 0}, "on_each_pair's_order": {"agree": 0, "disagree": 0}, "mean_difference": -0.025, "mean_absolute_difference_as_percent_of_the_mean_size": 8.5, "mean_absolute_difference_in_changes_between_members_as_percent_of_their_mean_size": null}, "RPBE against r²SCAN+rVV10": {"on_each_member's_sign": {"agree": 2, "disagree": 0}, "on_each_pair's_order": {"agree": 0, "disagree": 0}, "mean_absolute_difference_as_percent_of_the_mean_size": 3.4, "mean_absolute_difference_in_changes_between_members_as_percent_of_their_mean_size": null}, "TASK against r²SCAN+rVV10": {"on_each_member's_sign": {"agree": 2, "disagree": 0}, "on_each_pair's_order": {"agree": 0, "disagree": 0}, "mean_difference": 0.02, "mean_absolute_difference_as_percent_of_the_mean_size": 6.8, "mean_absolute_difference_in_changes_between_members_as_percent_of_their_mean_size": null}}}, {"quantity": "the electron barrier at the top electrode, with the polarisation pointing away from it, with HSE06's band edges, in eV", "methods_and_checks": ["Each is a shorted, periodic stack at 0 K, relaxed in r²SCAN+rVV10 in VASP from one domain, with interfaces that the learned potential PET-MAD proposed. The other methods are single points on that structure. The electrodes are strained onto the film, by amounts and in cells that can differ between members. An alloy is one ordered arrangement. A stack with an electrode of pure Fe, Co or Ni has collinear spin, and any other has no spin, even if it's magnetic. A barrier is the distance from the Fermi level to the film's band edge, extrapolated to its outermost cations along the straight line of the electrostatic potential at its middle's atoms, whose slope is the field. In a polar (001) fluorite that line is fitted with a tail from each face, which falls to 31% a plane, so its field is the one that the middle would have without the faces' distortions. The values with HSE06's edges are r²SCAN+rVV10's, moved by HSE06's shift of the edge in the film's bulk, so for one bulk their changes are r²SCAN+rVV10's own. These ideal interfaces miss our marks against measured ones, which are rough, oxidised and full of defects. Our 52 barriers with HSE06's edges are a mean of 0.6 eV (28%) off, counting three that we couldn't calculate as wholly wrong, and their changes between electrodes 0.47 eV (94%), with 71% of signs right. In GaN the Fermi level always came out too near the valence band, by up to 1.2 eV. In our own tests, HSE06 in the whole stack differed from its edges alone by a mean of 0.15 eV, and by up to 0.7 (25%). An electrode twice as thick moved two stacks' barriers by up to 0.07 eV (3%), and Quantum ESPRESSO matched VASP's PBEsol barriers to a mean of 0.01 eV (under 1%). Faces of nearly the same energy can have very different barriers, and the search can miss a lower one. Between HfO₂, Hf₀.₅Zr₀.₅O₂ and ZrO₂ on one electrode, beyond the usual shift between those films, 30% of the barriers differed by over 0.25 eV (14% of their mean), and the worst by 2.5 eV, which can reverse the change on switching. So such a difference may come from the face that was found, and not from the film or electrode."], "members": [{"member": "Pt(001)", "note": "Its cell has 15 Å², with an electrode strained by up to 1%. It has doubts on the k-mesh. ", "HSE06's edges on r²SCAN+rVV10's line-up": 2.16}, {"member": "RuO₂-ended SrRuO₃(001)", "note": "Its cell has 15 Å², with an electrode strained by up to 1%. It has doubts on the k-mesh, spin and carriers that may spill into the film in r²SCAN+rVV10. "}]}, {"quantity": "the electron barrier at the top electrode, with the polarisation pointing away from it, in eV", "methods_and_checks": ["Each is a shorted, periodic stack at 0 K, relaxed in r²SCAN+rVV10 in VASP from one domain, with interfaces that the learned potential PET-MAD proposed. The other methods are single points on that structure. The electrodes are strained onto the film, by amounts and in cells that can differ between members. An alloy is one ordered arrangement. A stack with an electrode of pure Fe, Co or Ni has collinear spin, and any other has no spin, even if it's magnetic. A barrier is the distance from the Fermi level to the film's band edge, extrapolated to its outermost cations along the straight line of the electrostatic potential at its middle's atoms, whose slope is the field. In a polar (001) fluorite that line is fitted with a tail from each face, which falls to 31% a plane, so its field is the one that the middle would have without the faces' distortions. These ideal interfaces miss our marks against measured ones, which are rough, oxidised and full of defects. Our 52 barriers with HSE06's edges are a mean of 0.6 eV (28%) off, counting three that we couldn't calculate as wholly wrong, and their changes between electrodes 0.47 eV (94%), with 71% of signs right. In GaN the Fermi level always came out too near the valence band, by up to 1.2 eV. In our own tests, HSE06 in the whole stack differed from its edges alone by a mean of 0.15 eV, and by up to 0.7 (25%). An electrode twice as thick moved two stacks' barriers by up to 0.07 eV (3%), and Quantum ESPRESSO matched VASP's PBEsol barriers to a mean of 0.01 eV (under 1%). Faces of nearly the same energy can have very different barriers, and the search can miss a lower one. Between HfO₂, Hf₀.₅Zr₀.₅O₂ and ZrO₂ on one electrode, beyond the usual shift between those films, 30% of the barriers differed by over 0.25 eV (14% of their mean), and the worst by 2.5 eV, which can reverse the change on switching. So such a difference may come from the face that was found, and not from the film or electrode."], "members": [{"member": "Pt(001)", "note": "Its cell has 15 Å², with an electrode strained by up to 1%. It has doubts on the k-mesh. ", "r²SCAN+rVV10": 1.64, "PBEsol": 1.33, "LDA": 1.27, "RPBE": 1.39, "TASK": 1.95}, {"member": "RuO₂-ended SrRuO₃(001)", "note": "Its cell has 15 Å², with an electrode strained by up to 1%. It has doubts on the k-mesh, spin and carriers that may spill into the film in r²SCAN+rVV10. ", "PBEsol": 1.3, "LDA": 1.25, "RPBE": 1.38, "TASK": 1.95}]}, {"quantity": "the upward polarisation in the film's middle, as a share of the bulk's at the same strain, after relaxing from the upward state", "methods_and_checks": ["Each is a shorted, periodic stack at 0 K, relaxed in r²SCAN+rVV10 in VASP from one domain, with interfaces that the learned potential PET-MAD proposed. The other methods are single points on that structure. The electrodes are strained onto the film, by amounts and in cells that can differ between members. An alloy is one ordered arrangement. A stack with an electrode of pure Fe, Co or Ni has collinear spin, and any other has no spin, even if it's magnetic. The barriers' changes on switching also miss our mark. Eight are a mean of 0.7 eV (130%) from measured ones, which is worse than guessing no change. SrRuO₃'s screening length on BaTiO₃ is 2.1 and 3.4 times two measured ones. An electrode twice as thick moved two stacks' changes by 0.05 eV (14 and 10%). Faces of nearly the same energy can have very different barriers, and the search can miss a lower one. Between HfO₂, Hf₀.₅Zr₀.₅O₂ and ZrO₂ on one electrode, beyond the usual shift between those films, 30% of the barriers differed by over 0.25 eV (14% of their mean), and the worst by 2.5 eV, which can reverse the change on switching. So such a difference may come from the face that was found, and not from the film or electrode."], "members": [{"member": "Pt(001)", "note": "Its cell has 15 Å², with an electrode strained by up to 1%. It has doubts on the k-mesh. ", "r²SCAN+rVV10": 0.72}, {"member": "RuO₂-ended SrRuO₃(001)", "note": "Its cell has 15 Å², with an electrode strained by up to 1%. It has doubts on the k-mesh, spin and carriers that may spill into the film in r²SCAN+rVV10. ", "r²SCAN+rVV10": 0.58}]}, {"quantity": "the downward polarisation in the film's middle, as a share of the bulk's at the same strain, after relaxing from the downward state", "methods_and_checks": ["Each is a shorted, periodic stack at 0 K, relaxed in r²SCAN+rVV10 in VASP from one domain, with interfaces that the learned potential PET-MAD proposed. The other methods are single points on that structure. The electrodes are strained onto the film, by amounts and in cells that can differ between members. An alloy is one ordered arrangement. A stack with an electrode of pure Fe, Co or Ni has collinear spin, and any other has no spin, even if it's magnetic. The barriers' changes on switching also miss our mark. Eight are a mean of 0.7 eV (130%) from measured ones, which is worse than guessing no change. SrRuO₃'s screening length on BaTiO₃ is 2.1 and 3.4 times two measured ones. An electrode twice as thick moved two stacks' changes by 0.05 eV (14 and 10%). Faces of nearly the same energy can have very different barriers, and the search can miss a lower one. Between HfO₂, Hf₀.₅Zr₀.₅O₂ and ZrO₂ on one electrode, beyond the usual shift between those films, 30% of the barriers differed by over 0.25 eV (14% of their mean), and the worst by 2.5 eV, which can reverse the change on switching. So such a difference may come from the face that was found, and not from the film or electrode."], "members": [{"member": "Pt(001)", "note": "Its cell has 15 Å², with an electrode strained by up to 1%. It has doubts on the k-mesh. ", "r²SCAN+rVV10": 0.91}, {"member": "RuO₂-ended SrRuO₃(001)", "note": "Its cell has 15 Å², with an electrode strained by up to 1%. It has doubts on the k-mesh, spin and carriers that may spill into the film in r²SCAN+rVV10. ", "r²SCAN+rVV10": 0.59}]}, {"quantity": "the top electrode's electron barrier with the polarisation pointing away from it, less that with it pointing towards it, in eV", "methods_and_checks": ["Each is a shorted, periodic stack at 0 K, relaxed in r²SCAN+rVV10 in VASP from one domain, with interfaces that the learned potential PET-MAD proposed. The other methods are single points on that structure. The electrodes are strained onto the film, by amounts and in cells that can differ between members. An alloy is one ordered arrangement. A stack with an electrode of pure Fe, Co or Ni has collinear spin, and any other has no spin, even if it's magnetic. A barrier is the distance from the Fermi level to the film's band edge, extrapolated to its outermost cations along the straight line of the electrostatic potential at its middle's atoms, whose slope is the field. In a polar (001) fluorite that line is fitted with a tail from each face, which falls to 31% a plane, so its field is the one that the middle would have without the faces' distortions. A cubic electrode on a perovskite starts from one registry in both polarities, and otherwise each polarity has its own lowest interfaces. A change in their bonding can outweigh the imperfect screening, and reverse the sign. The barriers' changes on switching also miss our mark. Eight are a mean of 0.7 eV (130%) from measured ones, which is worse than guessing no change. SrRuO₃'s screening length on BaTiO₃ is 2.1 and 3.4 times two measured ones. An electrode twice as thick moved two stacks' changes by 0.05 eV (14 and 10%). Faces of nearly the same energy can have very different barriers, and the search can miss a lower one. Between HfO₂, Hf₀.₅Zr₀.₅O₂ and ZrO₂ on one electrode, beyond the usual shift between those films, 30% of the barriers differed by over 0.25 eV (14% of their mean), and the worst by 2.5 eV, which can reverse the change on switching. So such a difference may come from the face that was found, and not from the film or electrode."], "members": [{"member": "Pt(001)", "note": "Its cell has 15 Å², with an electrode strained by up to 1%. It has doubts on the k-mesh. "}, {"member": "RuO₂-ended SrRuO₃(001)", "note": "Its cell has 15 Å², with an electrode strained by up to 1%. It has doubts on the k-mesh, spin and carriers that may spill into the film in r²SCAN+rVV10. "}]}, {"quantity": "the top electrode's effective screening length, in Å", "methods_and_checks": ["Each is a shorted, periodic stack at 0 K, relaxed in r²SCAN+rVV10 in VASP from one domain, with interfaces that the learned potential PET-MAD proposed. The other methods are single points on that structure. The electrodes are strained onto the film, by amounts and in cells that can differ between members. An alloy is one ordered arrangement. A stack with an electrode of pure Fe, Co or Ni has collinear spin, and any other has no spin, even if it's magnetic. A barrier is the distance from the Fermi level to the film's band edge, extrapolated to its outermost cations along the straight line of the electrostatic potential at its middle's atoms, whose slope is the field. In a polar (001) fluorite that line is fitted with a tail from each face, which falls to 31% a plane, so its field is the one that the middle would have without the faces' distortions. The effective screening length is ε₀ times the barrier's change on switching, over the displacement field's. A cubic electrode on a perovskite starts from one registry in both polarities, and otherwise each polarity has its own lowest interfaces. A change in their bonding can outweigh the imperfect screening, and reverse the sign. The barriers' changes on switching also miss our mark. Eight are a mean of 0.7 eV (130%) from measured ones, which is worse than guessing no change. SrRuO₃'s screening length on BaTiO₃ is 2.1 and 3.4 times two measured ones. An electrode twice as thick moved two stacks' changes by 0.05 eV (14 and 10%). Faces of nearly the same energy can have very different barriers, and the search can miss a lower one. Between HfO₂, Hf₀.₅Zr₀.₅O₂ and ZrO₂ on one electrode, beyond the usual shift between those films, 30% of the barriers differed by over 0.25 eV (14% of their mean), and the worst by 2.5 eV, which can reverse the change on switching. So such a difference may come from the face that was found, and not from the film or electrode."], "members": [{"member": "Pt(001)", "note": "Its cell has 15 Å², with an electrode strained by up to 1%. It has doubts on the k-mesh. "}, {"member": "RuO₂-ended SrRuO₃(001)", "note": "Its cell has 15 Å², with an electrode strained by up to 1%. It has doubts on the k-mesh, spin and carriers that may spill into the film in r²SCAN+rVV10. "}]}, {"quantity": "the built-in voltage, as the top's electron barrier less the bottom's at no displacement field, in V", "methods_and_checks": ["Each is a shorted, periodic stack at 0 K, relaxed in r²SCAN+rVV10 in VASP from one domain, with interfaces that the learned potential PET-MAD proposed. The other methods are single points on that structure. The electrodes are strained onto the film, by amounts and in cells that can differ between members. An alloy is one ordered arrangement. A stack with an electrode of pure Fe, Co or Ni has collinear spin, and any other has no spin, even if it's magnetic. A barrier is the distance from the Fermi level to the film's band edge, extrapolated to its outermost cations along the straight line of the electrostatic potential at its middle's atoms, whose slope is the field. In a polar (001) fluorite that line is fitted with a tail from each face, which falls to 31% a plane, so its field is the one that the middle would have without the faces' distortions. The four built-in voltages that we checked against measurements were a mean of 1.3 V (about 190%) off, and two had the wrong sign. Faces of nearly the same energy can have very different barriers, and the search can miss a lower one. Between HfO₂, Hf₀.₅Zr₀.₅O₂ and ZrO₂ on one electrode, beyond the usual shift between those films, 30% of the barriers differed by over 0.25 eV (14% of their mean), and the worst by 2.5 eV, which can reverse the change on switching. So such a difference may come from the face that was found, and not from the film or electrode."], "members": [{"member": "Pt(001)", "note": "Its cell has 15 Å², with an electrode strained by up to 1%. It has doubts on the k-mesh. "}, {"member": "RuO₂-ended SrRuO₃(001)", "note": "Its cell has 15 Å², with an electrode strained by up to 1%. It has doubts on the k-mesh, spin and carriers that may spill into the film in r²SCAN+rVV10. "}]}, {"quantity": "the energy polarised upwards less downwards, in J/m²", "methods_and_checks": ["Each is a shorted, periodic stack at 0 K, relaxed in r²SCAN+rVV10 in VASP from one domain, with interfaces that the learned potential PET-MAD proposed. The other methods are single points on that structure. The electrodes are strained onto the film, by amounts and in cells that can differ between members. An alloy is one ordered arrangement. A stack with an electrode of pure Fe, Co or Ni has collinear spin, and any other has no spin, even if it's magnetic. These energies have no measured values to be checked against. Faces of nearly the same energy can have very different barriers, and the search can miss a lower one. Between HfO₂, Hf₀.₅Zr₀.₅O₂ and ZrO₂ on one electrode, beyond the usual shift between those films, 30% of the barriers differed by over 0.25 eV (14% of their mean), and the worst by 2.5 eV, which can reverse the change on switching. So such a difference may come from the face that was found, and not from the film or electrode."], "members": [{"member": "Pt(001)", "note": "Its cell has 15 Å², with an electrode strained by up to 1%. It has doubts on the k-mesh. ", "r²SCAN+rVV10": 0.4, "PBEsol": 0.36, "LDA": 0.16}, {"member": "RuO₂-ended SrRuO₃(001)", "note": "Its cell has 15 Å², with an electrode strained by up to 1%. It has doubts on the k-mesh, spin and carriers that may spill into the film in r²SCAN+rVV10. ", "r²SCAN+rVV10": -0.1, "PBEsol": -0.09, "LDA": -0.14}]}]}